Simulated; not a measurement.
{"material": "amorphous SiO₂/largely crystalline HfO₂ with an oxide layer of 50% La and 50% U", "family": "dipole layers between amorphous silica and largely crystalline hafnia", "design": {"dopant": "U", "codopant": "La", "share": 50}, "added_cations_1e14_per_cm2": {"La": 3.63, "U": 3.63}, "method": "Learned potentials made this structure. NEP89 quenched the two films, and PET-MAD relaxed them, and then, with every mass set to 25 u, melted the middle of the stack at 5000 K, held it at 3200 K for 4.5 ps, cooled it to 1400 K in 9 ps and then to 100 K, and relaxed it. r²SCAN at 500 eV (PAW, Γ point, dipole correction) then relaxed it for up to 12 steps, towards 0.12 eV/Å. Atoms tagged 0 stayed where the potentials put them, and those tagged 2 moved as one body. The undoped stacks' and crystalline oxides' values were calculated beforehand in the DFT code, with the same PAW files. A threshold shift is the vacuum step of a blank, which is the same stack with a layer of HfO₂, less this stack's.", "check_against_measurements": "This method missed its check: for six elements, differences between mean shifts were 0.32 V off, where 0.25 was allowed and predicting no change gives 0.44. That supports a large change's direction, and not its size. The other quantities are unchecked. No measured shift was compared for U.", "limits": "There is no silicon channel, gate metal or fixed charge, and the layer was put at the interface by hand. The potentials have no explicit long-range electrostatics. PET-MAD's energies favour large dipoles more than r²SCAN's do, so it probably exaggerates differences between layers. The slab's free faces can set its gap. The melt's height is fixed by an assumed volume for each oxide, which the added thickness mostly repeats.", "note": "This is one small glass. Its step scatters from glass to glass by 0.6 to 1.2 V, depending on the layer, so only the mean of many is a prediction. A state's shares are as the DFT code divides it among the atoms, and another division would give other shares.", "zero_of_the_shifts": "The blank only adds HfO₂ to HfO₂, which should shift nothing, yet its vacuum step lies 0.26 ± 0.05 V from that of the stack with no layer, for an unknown cause. So the zero of these shifts is unsure by about that much, and those from the blank were mostly more negative than the measured ones.", "threshold_shift_of_all_cells_V": {"mean": -0.339, "standard_error": 0.064, "cells": 125, "mean_from_the_stack_with_no_layer": -0.081}, "r2SCAN": {"vacuum_step_hafnia_less_silica_eV": -0.744, "slab_gap_eV": 1.275, "highest_filled_state_shares": {"O": 0.94, "Si": 0.01, "Hf": 0.03, "La": 0.02, "U": 0.01}, "lowest_empty_state_shares": {"O": 0.08, "Si": 0.0, "Hf": 0.0, "La": 0.0, "U": 0.91}, "threshold_shift_V": -0.84, "largest_force_left_eV_per_angstrom": 0.102, "dopants": {"La": {"effective_coordination_number": 5.56, "oxygen_bond_angstrom": 2.444, "share_of_its_oxygens_on_Si": 0.27, "share_of_its_oxygens_on_Hf": 0.64}, "U": {"effective_coordination_number": 4.6, "oxygen_bond_angstrom": 2.024, "share_of_its_oxygens_on_Si": 0.15, "share_of_its_oxygens_on_Hf": 0.7}}, "Si_O_Si_bridges": 41, "oxygens_on_one_Si": 14, "O_O_bonds": 0}, "structure_from_the_learned_potentials": {"cell_angstrom": [10.5, 10.5, 30.0], "elements": "O O Si O O O O Si O O O Si O O O Si O Si Si O O O O O O O Si O Si Si O O O Si O O Si O Si O Si O O O O Si O O Si O Si O O O O Si O O Si O O Si Si O O Si Si O Si Si O O O Hf O Hf O Hf Hf Hf Hf Hf O O O O O Hf O O O O O O O Hf O Hf O Hf O Hf O O Hf O Hf O Hf O O O Hf O O O O Hf O O O O O Hf O Hf Hf O O O Hf O Hf O O O O Hf O Hf O O O O O O La La O O U O O U La U O O La O O O O O O O O O O U", "tags": "01110110011110011111010011011001010100000110011000001100011110110000110111122212122222121112121122212221112212111122212212121121121111112222212111111111111111111111111111", "positions_angstrom": [[8.967, 6.445, 8.312], [5.987, 3.409, 19.106], [2.191, 2.71, 11.871], [5.151, 6.665, 9.933], [9.405, 0.626, 8.198], [9.87, 2.436, 10.194], [9.113, 4.862, 10.377], [9.169, 3.607, 6.443], [5.308, 5.463, 5.484], [4.682, 5.352, 14.374], [7.97, 2.92, 11.894], [7.903, 7.521, 12.061], [6.49, 6.766, 12.389], [7.286, 8.563, 8.075], [1.901, 3.538, 7.724], [0.79, 9.067, 10.021], [8.29, 0.51, 10.736], [2.035, 4.323, 9.146], [9.567, 0.902, 9.795], [2.36, 9.347, 9.489], [4.008, 9.13, 7.564], [3.612, 4.723, 9.254], [6.119, 5.39, 7.916], [0.86, 5.498, 8.985], [4.392, 9.975, 11.425], [0.782, 8.313, 11.427], [3.455, 10.267, 8.56], [10.207, 3.947, 12.551], [3.991, 9.05, 12.728], [6.698, 5.622, 6.365], [3.082, 10.198, 5.402], [0.345, 0.121, 10.401], [2.336, 0.606, 7.736], [6.868, 2.047, 19.207], [7.866, 4.524, 6.018], [1.284, 1.73, 12.776], [9.377, 0.523, 6.571], [7.292, 7.122, 6.009], [1.704, 3.716, 6.122], [3.676, 7.601, 5.269], [1.979, 0.696, 6.141], [4.009, 7.512, 12.156], [8.169, 8.726, 13.071], [3.804, 6.419, 7.448], [4.608, 0.813, 9.082], [4.297, 4.253, 13.235], [5.982, 1.567, 11.174], [8.884, 2.026, 6.118], [8.414, 7.812, 8.986], [9.402, 3.874, 8.028], [4.685, 5.792, 8.64], [0.396, 0.261, 5.993], [1.681, 3.56, 10.541], [2.714, 3.867, 12.961], [2.661, 4.949, 5.559], [9.754, 5.168, 8.933], [0.123, 4.007, 5.76], [0.183, 0.485, 15.368], [7.423, 1.388, 11.835], [4.789, 4.921, 11.838], [7.83, 7.781, 10.476], [7.172, 8.71, 6.441], [9.305, 3.519, 11.248], [3.426, 1.905, 11.221], [8.358, 9.813, 6.072], [4.127, 9.036, 5.948], [3.829, 6.07, 5.866], [2.122, 2.226, 5.565], [5.089, 6.485, 11.552], [4.599, 0.933, 10.76], [5.762, 9.239, 5.775], [9.949, 8.576, 9.115], [5.37, 9.055, 18.15], [5.064, 2.222, 15.57], [3.896, 3.201, 16.91], [3.888, 9.478, 23.197], [0.386, 5.596, 24.676], [2.135, 1.641, 24.3], [0.387, 8.466, 19.254], [7.383, 4.234, 23.207], [6.431, 5.862, 15.206], [2.136, 6.893, 24.305], [9.126, 5.644, 22.725], [7.388, 8.041, 24.731], [9.124, 0.393, 22.713], [0.386, 8.039, 24.727], [6.344, 7.524, 19.986], [0.385, 4.23, 23.202], [7.982, 2.005, 20.369], [7.422, 4.955, 21.004], [9.281, 2.81, 15.895], [5.638, 8.363, 22.916], [4.934, 2.847, 13.703], [2.135, 5.643, 22.721], [8.315, 5.392, 14.795], [9.267, 5.616, 20.526], [7.383, 2.788, 24.729], [7.385, 9.48, 23.197], [9.132, 3.117, 22.913], [9.446, 0.743, 16.939], [9.135, 8.363, 22.913], [0.384, 9.478, 23.198], [7.38, 0.346, 24.671], [9.115, 7.211, 19.345], [7.024, 9.709, 14.522], [0.617, 6.956, 20.807], [9.131, 1.643, 24.299], [5.634, 3.117, 22.915], [5.604, 5.82, 20.539], [5.637, 5.645, 22.723], [9.339, 10.104, 18.728], [1.98, 4.52, 18.799], [0.637, 3.078, 19.346], [5.836, 0.83, 19.345], [3.887, 0.344, 24.67], [2.137, 3.114, 22.91], [0.386, 2.787, 24.722], [9.079, 0.388, 20.647], [5.633, 0.394, 22.711], [3.886, 8.038, 24.727], [0.14, 8.238, 17.21], [2.136, 8.364, 22.913], [9.375, 4.216, 18.952], [5.637, 6.892, 24.309], [7.225, 5.714, 17.277], [2.101, 0.413, 20.517], [5.633, 1.639, 24.3], [0.322, 9.62, 21.054], [3.844, 4.404, 21.063], [0.377, 0.346, 24.67], [5.565, 9.483, 20.115], [1.083, 4.846, 14.986], [3.954, 3.576, 18.829], [0.296, 1.588, 20.609], [1.841, 9.854, 18.916], [0.279, 7.33, 14.523], [7.382, 5.597, 24.687], [9.134, 6.894, 24.309], [3.882, 2.786, 24.729], [3.886, 4.23, 23.204], [2.133, 0.391, 22.717], [2.821, 7.349, 16.071], [3.885, 5.596, 24.679], [4.365, 5.546, 18.941], [5.922, 0.465, 15.78], [6.476, 7.791, 15.599], [7.579, 8.155, 17.805], [1.512, 2.334, 15.328], [9.109, 6.466, 12.351], [2.623, 9.407, 13.473], [1.217, 6.606, 16.641], [7.795, 1.979, 17.802], [2.672, 2.151, 19.652], [8.317, 4.088, 16.926], [4.057, 9.487, 16.257], [2.37, 5.968, 20.448], [7.438, 9.711, 21.028], [7.446, 0.76, 13.301], [0.468, 9.864, 13.141], [5.145, 9.236, 13.855], [0.425, 2.022, 17.676], [0.438, 4.422, 21.032], [8.283, 9.806, 16.108], [1.901, 7.145, 18.692], [3.808, 9.827, 21.026], [6.521, 3.75, 15.875], [3.865, 7.047, 21.042], [3.356, 1.061, 15.545], [10.122, 5.656, 16.958], [10.316, 5.65, 13.69]]}, "structure_after_r2SCAN": {"cell_angstrom": [10.5, 10.5, 30.0], "elements": "O O Si O O O O Si O O O Si O O O Si O Si Si O O O O O O O Si O Si Si O O O Si O O Si O Si O Si O O O O Si O O Si O Si O O O O Si O O Si O O Si Si O O Si Si O Si Si O O O Hf O Hf O Hf Hf Hf Hf Hf O O O O O Hf O O O O O O O Hf O Hf O Hf O Hf O O Hf O Hf O Hf O O O Hf O O O O Hf O O O O O Hf O Hf Hf O O O Hf O Hf O O O O Hf O Hf O O O O O O La La O O U O O U La U O O La O O O O O O O O O O U", "tags": "01110110011110011111010011011001010100000110011000001100011110110000110111122212122222121112121122212221112212111122212212121121121111112222212111111111111111111111111111", "positions_angstrom": [[8.967, 6.445, 8.312], [6.357, 3.66, 18.826], [2.298, 2.726, 11.798], [5.158, 6.753, 9.878], [9.405, 0.626, 8.198], [9.968, 2.431, 10.209], [9.087, 4.838, 10.348], [9.169, 3.607, 6.443], [5.308, 5.463, 5.484], [4.901, 5.391, 14.222], [8.14, 2.954, 11.988], [7.935, 7.661, 11.99], [6.581, 6.81, 12.422], [7.286, 8.563, 8.075], [1.901, 3.538, 7.724], [0.806, 9.01, 10.036], [8.287, 0.586, 10.713], [2.054, 4.343, 9.118], [9.591, 0.909, 9.792], [2.37, 9.353, 9.512], [4.008, 9.13, 7.564], [3.626, 4.73, 9.25], [6.119, 5.39, 7.916], [0.86, 5.498, 8.985], [4.752, 10.037, 11.442], [0.824, 8.199, 11.418], [3.455, 10.267, 8.56], [10.413, 4.152, 12.417], [4.123, 9.169, 12.703], [6.698, 5.622, 6.365], [3.082, 10.198, 5.402], [0.313, 0.052, 10.437], [2.336, 0.606, 7.736], [7.246, 2.308, 18.893], [7.866, 4.524, 6.018], [1.288, 1.864, 12.693], [9.377, 0.523, 6.571], [7.292, 7.122, 6.009], [1.704, 3.716, 6.122], [3.676, 7.601, 5.269], [1.979, 0.696, 6.141], [4.116, 7.616, 12.14], [8.23, 8.883, 12.949], [3.804, 6.419, 7.448], [4.608, 0.813, 9.082], [4.511, 4.293, 13.086], [6.056, 1.814, 10.978], [8.884, 2.026, 6.118], [8.414, 7.812, 8.986], [9.402, 3.874, 8.028], [4.685, 5.792, 8.64], [0.396, 0.261, 5.993], [1.76, 3.57, 10.506], [2.938, 3.821, 12.888], [2.661, 4.949, 5.559], [9.754, 5.168, 8.933], [0.123, 4.007, 5.76], [0.575, 0.633, 15.211], [7.42, 1.512, 11.766], [4.888, 5.012, 11.69], [7.722, 7.88, 10.424], [7.172, 8.71, 6.441], [9.424, 3.546, 11.248], [3.459, 1.803, 11.206], [8.358, 9.813, 6.072], [4.127, 9.036, 5.948], [3.829, 6.07, 5.866], [2.122, 2.226, 5.565], [5.162, 6.588, 11.497], [4.729, 0.98, 10.718], [5.762, 9.239, 5.775], [9.956, 8.543, 9.137], [5.721, 9.232, 17.956], [5.413, 2.353, 15.317], [4.317, 3.482, 16.559], [4.366, 9.858, 22.802], [0.864, 5.977, 24.281], [2.613, 2.021, 23.905], [0.851, 8.818, 18.856], [7.861, 4.614, 22.812], [6.755, 5.964, 14.815], [2.614, 7.274, 23.91], [9.604, 6.024, 22.33], [7.866, 8.422, 24.336], [9.602, 0.773, 22.318], [0.864, 8.419, 24.332], [6.916, 7.775, 19.69], [0.864, 4.611, 22.807], [8.401, 2.303, 20.011], [7.892, 5.226, 20.628], [9.571, 2.961, 15.431], [6.117, 8.743, 22.521], [5.272, 2.926, 13.432], [2.613, 6.023, 22.326], [8.736, 5.575, 14.498], [9.702, 5.943, 20.15], [7.861, 3.169, 24.334], [7.863, 9.86, 22.802], [9.61, 3.497, 22.518], [9.746, 0.961, 16.619], [9.613, 8.744, 22.518], [0.863, 9.859, 22.803], [7.858, 0.727, 24.276], [9.632, 7.524, 18.961], [7.048, 9.797, 14.451], [1.12, 7.366, 20.431], [9.609, 2.023, 23.904], [6.112, 3.497, 22.52], [6.088, 6.092, 20.155], [6.115, 6.026, 22.328], [9.822, 10.385, 18.374], [2.41, 4.914, 18.352], [1.062, 3.453, 18.952], [6.264, 1.054, 19.02], [4.365, 0.724, 24.275], [2.615, 3.494, 22.515], [0.864, 3.167, 24.327], [9.543, 0.735, 20.277], [6.111, 0.774, 22.316], [4.364, 8.418, 24.332], [0.59, 8.463, 16.832], [2.614, 8.744, 22.518], [9.752, 4.517, 18.622], [6.115, 7.273, 23.914], [7.701, 5.854, 16.961], [2.558, 0.787, 20.132], [6.112, 2.02, 23.905], [0.837, 9.987, 20.633], [4.289, 4.792, 20.651], [0.856, 0.726, 24.274], [6.027, 9.72, 19.857], [1.435, 5.235, 14.529], [4.377, 3.944, 18.437], [0.745, 1.956, 20.205], [2.346, 10.249, 18.451], [0.461, 7.594, 14.287], [7.86, 5.977, 24.292], [9.612, 7.274, 23.914], [4.36, 3.166, 24.334], [4.364, 4.61, 22.808], [2.611, 0.771, 22.322], [3.158, 7.672, 15.651], [4.364, 5.976, 24.284], [4.892, 5.887, 18.512], [6.097, 0.574, 15.774], [6.874, 7.84, 15.363], [7.952, 8.316, 17.497], [1.793, 2.59, 15.046], [9.17, 6.62, 12.113], [2.683, 9.639, 13.175], [1.665, 6.815, 16.306], [8.149, 2.254, 17.466], [3.088, 2.52, 19.245], [8.755, 4.269, 16.555], [4.056, 9.848, 16.483], [2.829, 6.359, 20.074], [7.937, 10.028, 20.654], [7.276, 0.853, 13.206], [0.53, 10.001, 13.078], [5.144, 9.29, 13.95], [0.672, 2.44, 17.298], [0.92, 4.822, 20.62], [8.553, 10.052, 15.822], [2.441, 7.559, 18.316], [4.238, 10.192, 20.647], [6.907, 3.946, 15.543], [4.369, 7.441, 20.566], [3.637, 1.337, 15.309], [10.628, 5.821, 16.652], [10.615, 5.993, 13.289]]}, "run_times": ["melt and quench of 2 cells with the learned potential PET-MAD, 64 runs (170 atoms): 2,102 to 7,234 s each on 4 vCPUs (AMD EPYC, Intel Xeon).", "r²SCAN relaxation, 128 runs (170 atoms): 391 to 4,549 s each on 16 vCPUs (AMD EPYC, Intel Xeon).", "HSE06 single point, 4 runs (170 atoms): 601 to 2,364 s each on 16 vCPUs (AMD EPYC, Intel Xeon)."]}